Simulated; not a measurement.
{"material": "amorphous Al₅₁Si₄₉ oxide", "nominal_atomic_percent": {"Al": 18.58, "O": 63.57, "Si": 17.85}, "how_its_cells_were_made": "The learned potential PET-MAD-S 1.6 cooled 6 melts of about 97 atoms (starting temperature 3500 to 4400 K) at 77 to 96 K/ps, with its pressure corrected to DFT's, to 45% of their starting temperature, and then to 300 K in a few ps. VASP, in r²SCAN+rVV10 without spin, then relaxed each glass's atoms and volume at 0 K. Springs kept the hot anions from pairing. So fast a quench leaves more disorder than a real glass has, and the composition may really crystallise or unmix.", "cells": 6, "density": {"method": "The volume that VASP's r²SCAN+rVV10 gave after the learned potential's quench.", "known_error": "It was 4% from the measured density (root mean square) in 45 oxide glasses and dense films.", "g_per_cm3": 2.63}, "thermal_conductivity": {"method": "Calculated by the harmonic theory of Allen and Feldman, in r²SCAN+rVV10 without spin, by our plane-wave PAW DFT code. That relaxed each cell's atoms again at its volume, to 0.003 eV/Å, and found its force constants by perturbation theory, at 500 eV and Γ. They were interpolated to 4×4×4 wavevectors, with the long-ranged forces of the Born charges. A mode's diffusivity sums its couplings to the others by the heat flux, and we gave that sum's delta function a Gaussian's standard deviation of 1.5 to 1.6 meV, which is four spacings of the lower half of the modes. The modes have Bose–Einstein statistics, and the structure is frozen at every temperature. Anharmonicity, the long free paths of sound waves, any electrons' heat and a film's interfaces are left out.", "known_error": "It usually reads low, and it failed its check on films. For about 55 bulk oxide glasses at room temperature, it gave a median 0.8 of the measured value, and 0.65 to 1.1 for eight in ten. About a quarter of those were measured as diffusivities, which we multiplied by our own heat capacities. For 19 oxide and nitride films the median was 0.8 too, but that range was 0.5 to 1.6, and it predicted the changes between one laboratory's films no better than assuming none. In–Zn and In–Ga–Zn oxides read 0.45 to 0.75, and no oxide of Hf or Zr could be checked. Other temperatures are nearly unchecked, and the cold values can be much lower still, as Si₃N₄'s was at 100 K.", "numerical_tests": "In tests on three to fourteen oxide cells each, other k-points, a higher cutoff or HSE06 moved the value at 300 K by under 2%. Twice the atoms moved Al₂O₃'s by 2%, and SiO₂'s by −1 ± 8%. VASP's force constants, with our own sum, agreed within 3% in two cells.", "at_300_k_w_per_m_k": 1.04, "its_standard_error_over_the_cells": 0.03, "by_cell_at_300_k_w_per_m_k": {"1": 0.992, "2": 1.07, "3": 1.1, "4": 1.1, "5": 1.04, "6": 0.94}, "thermal_diffusivity_at_300_k_mm2_per_s": 0.519, "by_temperature_w_per_m_k": {"100 K": 0.466, "150 K": 0.683, "200 K": 0.84, "250 K": 0.955, "300 K": 1.04, "400 K": 1.16, "500 K": 1.23, "600 K": 1.27}}, "minimum_thermal_conductivity": {"method": "Cahill and Pohl's formula, for comparison, with the speeds of sound from Voigt's averages of VASP's r²SCAN+rVV10 elastic constants. For those a learned potential proposed how the ions follow a strain.", "known_error": "For about 75 oxides and nitrides, the value at 300 K was a median 1.0 times the measured one, and 0.7 to 1.6 for eight in ten. Such cells' Young's moduli average about a fifth under the measured ones, so the speeds are probably a tenth low.", "longitudinal_and_transverse_speeds_km_per_s": [6.44, 3.72], "at_300_k_w_per_m_k": 1.2, "at_high_temperature_w_per_m_k": 1.4}, "thermodynamics": {"method": "Our harmonic sums over the same r²SCAN+rVV10 modes of our DFT code, at constant volume.", "known_error": "They weren't checked against measurements. They leave out anharmonicity, expansion, the glass transition and the configurational entropy.", "heat_capacity_j_per_g_k": {"100 K": 0.251, "150 K": 0.413, "200 K": 0.551, "250 K": 0.667, "300 K": 0.761, "400 K": 0.901, "500 K": 0.992, "600 K": 1.05}, "vibrational_entropy_at_300_k_j_per_k_and_mole_of_atoms": 13.8, "zero_point_energy_mev_per_atom": 98.1}, "vibrations": {"method": "Our sums over the same harmonic r²SCAN+rVV10 modes and Allen–Feldman diffusivities of our DFT code, with the cells pooled. A participation ratio is 1 where all atoms share a mode's energy equally.", "known_error": "They weren't checked against measurements. In four cells of various glasses, VASP's wavenumbers agreed within about 5 cm⁻¹ (root mean square). So small a cell describes the lowest band poorly, and overstates a localised mode's participation ratio.", "columns": ["per cent of the modes", "their mean diffusivity in mm²/s", "per cent of the conductivity at 300 K", "their mean participation ratio at Γ", "per cent of the infrared intensity at Γ, by the Born charges of every cell"], "by_wavenumber_per_cm": {"0 to 100": [4.4, 0.99, 13.3, 0.42, 0.3], "100 to 200": [11.7, 0.716, 24.9, 0.49, 1.2], "200 to 300": [13.2, 0.608, 22.2, 0.48, 2.9], "300 to 400": [13.9, 0.494, 17.1, 0.48, 6.5], "400 to 500": [10.9, 0.386, 9.1, 0.46, 9.3], "500 to 600": [8.4, 0.318, 4.9, 0.36, 7.7], "600 to 700": [7.8, 0.304, 3.5, 0.32, 9.5], "700 to 800": [8.1, 0.264, 2.5, 0.29, 10.7], "800 to 900": [5.8, 0.186, 1.0, 0.17, 12.1], "900 to 1000": [3.4, 0.1, 0.2, 0.09, 8.0], "1000 to 1100": [6.1, 0.164, 0.5, 0.13, 17.5], "1100 to 1200": [5.5, 0.252, 0.5, 0.14, 13.1], "1200 to 1300": [0.8, 0.276, 0.1, 0.08, 1.3]}}, "dielectric_response": {"method": "Perturbation theory in r²SCAN+rVV10 by our DFT code, on a shifted 2×2×2 mesh, with the ions' part from the harmonic modes at Γ. One soft mode can dominate that part in a cell, so these are medians over every cell.", "known_error": "These weren't themselves checked against measurements. In 356 oxide cells both constants were a median 2% above those of a method in VASP, whose static constant erred by about 25% against measured oxides. That one was 1.6 to 1.8 times too high for five of nine films with much La or Zr, and only 0.4 to 0.6 of the four highest measured constants, those of Nb₂O₅, SrTa₂O₆, LaLuO₃ and a bismuth borate.", "electronic_dielectric_constant": 2.43, "static_dielectric_constant": 6.13, "mean_born_charges_e": {"Al": 2.73, "O": -1.68, "Si": 3.17}}, "run_times": ["r²SCAN+rVV10 relaxation, perturbation theory with a field and Allen–Feldman sums in our DFT code, 6 runs (96 to 99 atoms): 239 to 403 s each on 16 vCPUs (AMD EPYC)."]}